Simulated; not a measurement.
{"formula": "TiRh5Zn2", "space_group": "I4/mmm", "property": "relaxed structure and formation energy", "method": {"name": "r²SCAN", "program": "dft", "known_error": "On alloys and other crystals with few anions or none in our tests, it missed measured formation enthalpies by 0.05 eV per atom and volumes by 1.5% on average. Its competing phases and elements may have used any of our builds. Put on one zero, their energies agreed within 0.13 meV per atom in nine of ten, but about one magnetic run in fifty ended in another state."}, "notes": ["A learned potential took the relaxation's first steps, and DFT finished it. No distortion of lower symmetry was looked for, except any that an order of spins or orbitals brings, so the crystal may be unstable against one.", "The hull is built from a list of measured and predicted phases of these elements, in the same method. Most of those were relaxed by a learned potential and then loosely by DFT, which in a few left the potential's cell as it was.", "In our tests the cohesive energies of 22 transition metals missed by 0.4 eV per atom on average, and a compound carries its elements' errors in proportion.", "The states at the Fermi level are averaged over about 0.1 eV.", "A label such as Rh1 counts that element's sites, in the structure's order.", "The formation energy is relative to ω-Ti (lower in r²SCAN than its usual form), fcc Rh and hcp Zn.", "Our list of phases has no other structure of this formula, so none was compared."], "values": {"formation_energy_eV_per_atom": -0.531, "energy_above_hull_meV_per_atom": 39, "cohesive_energy_eV_per_atom": 4.89, "band_gap_eV": 0.0, "states_at_fermi_level_per_eV_per_atom": 0.47, "unenhanced_sommerfeld_coefficient_mJ_per_K2_per_mol_of_atoms": 1.1, "density_g_per_cm3": 10.52, "volume_Å3_per_atom": 13.67, "magnetic_order": "none", "dimensions_of_bonding": 3, "is_polar": false, "nearest_neighbours_Å": {"Rh–Zn": 2.61, "Rh–Rh": 2.67, "Ti–Rh": 2.67}, "neighbours": {"Ti": "12 Rh (8 at 2.67 and 4 at 2.79 Å) [cuboctahedron]", "Rh1": "8 Rh at 2.67 Å and 4 Ti at 2.79 Å [cuboctahedron]", "Rh2": "4 Zn (2 at 2.61 and 2 at 2.62 Å), 2 Ti at 2.67 Å and 6 Rh (2 at 2.67 and 4 at 2.79 Å) [cuboctahedron]", "Zn": "8 Rh (4 at 2.61 and 4 at 2.62 Å) and 4 Zn at 2.79 Å [cuboctahedron]"}, "shortest_distances_of_other_pairs_Å": {"Ti–Zn": 3.5, "Ti–Ti": 3.95}, "lowest_mixture_of_other_formulas": [{"formula": "TiRh4Zn3", "space_group": "P4/mmm", "share_of_atoms": 0.667, "formation_energy_eV_per_atom": -0.679, "structure_is_from": "OQMD"}, {"formula": "TiRh7", "space_group": "Fm-3m", "share_of_atoms": 0.333, "formation_energy_eV_per_atom": -0.354, "structure_is_from": "Alexandria"}], "energy_above_that_mixture_meV_per_atom": 39}, "structure": {"cell": {"a": 3.95, "c": 14.017}, "sites": [["Ti", "2a", 0, 0, 0], ["Rh", "2b", 0, 0, 0.5], ["Rh", "8g", 0, 0.5, 0.1279], ["Zn", "4e", 0, 0, 0.2495]], "relaxed_in": "r²SCAN", "before_relaxation": {"source": "a calculated one from the Alexandria database", "space_group": "I4/mmm", "cell": {"a": 3.981, "c": 14.24}, "sites": [["Ti", "2a", 0, 0, 0], ["Rh", "2b", 0, 0, 0.5], ["Rh", "8g", 0, 0.5, 0.1274], ["Zn", "4e", 0, 0, 0.2496]]}}, "notes_on_the_results": {"notes": ["No lower state came from starting with parallel spins."]}, "run_times": {"relaxation_and_ground_state": ["The learned potential PET-MAD, first guess at the structure, which DFT may not use (8 atoms): 13 s on 4 vCPUs (AMD EPYC).", "r²SCAN single point, 5 runs (8 atoms): from 7 s (400 k-points, light settings) to 15 s (800 k-points) on 4 vCPUs (AMD EPYC), summing to 56 s.", "r²SCAN relaxation (8 atoms, 400 k-points, 5 steps): 9 s on 4 vCPUs (AMD EPYC).", "r²SCAN single point with band energies (8 atoms, 400 k-points, bands at 184 k-points): 15 s on 4 vCPUs (AMD EPYC).", "Together these used 6.2 vCPU-minutes."]}}